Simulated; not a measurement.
{"formula": "Ba3MgTa2O9", "space_group": "P-3m1", "property": "the electronic and static permittivities, Born charges and optical vibrations at Γ", "method": {"name": "the dielectric response, starting from the crystal as relaxed in r²SCAN+D3", "program": "our DFT code", "run_in": "r²SCAN+D3", "as_run": ["Our DFT code calculated the response to a field and the vibrations at Γ by perturbation theory in r²SCAN+D3, for the relaxed crystal."], "by_quantity": ["birefringence: r²SCAN+D3, of the electrons alone, at long wavelengths; in size", "refractive index: r²SCAN+D3, of the electrons alone, at long wavelengths"], "in_general": "Perturbation theory gives the electronic permittivity and, except in most magnets, the Born charges. Where it can't take the ground state's functional, another stands in. Harmonic vibrations give the ions' part. Against measurements, r²SCAN's electronic permittivity was typically 5% off (HSE06's 2%), at worst 31% high or 66% low, and the top frequency 3%. Across 120 crystals, r²SCAN's static permittivity was typically 4% off below 20, and 21% above. Our DFT code gives the electrons' response and force constants. A repeat uses VASP. Our own scripts take slopes where runs give only forces or Berry phases, impose symmetry and sum rules, find the modes, and apply Gonze and Lee's formulas."}, "notes": ["Our DFT code calculated the response to a field and the vibrations at Γ by perturbation theory in r²SCAN+D3, for the relaxed crystal."], "values": {"electronic_permittivity": 4.26, "static_permittivity": 26.5, "refractive_index": 2.065, "birefringence": 0.023, "lowest_optical_vibration_at_Γ_in_cm⁻¹": 102, "highest_vibration_at_Γ_without_the_longitudinal_shift_in_cm⁻¹": 821, "highest_vibration_at_Γ_with_the_longitudinal_shift_in_cm⁻¹": 822}, "structure": {"cell": {"a": 5.762, "c": 7.08}, "sites": [["Ba", "1a", 0, 0, 0], ["Ba", "2d", "1/3", "2/3", 0.3365], ["Mg", "1b", 0, 0, 0.5], ["Ta", "2d", "1/3", "2/3", 0.8228], ["O", "3e", 0.5, 0, 0], ["O", "6i", 0.1716, 0.8284, 0.6748]], "relaxed_in": "r²SCAN+D3", "starting_structure": "a measured one from the Crystallography Open Database"}, "notes_on_the_results": {"notes": ["Electronic permittivity ε∞, with the ions held: 4.30 in the plane of a and b and 4.20 along c, with a mean of 4.26. Well below the gap and above the vibrations, the mean gives a refractive index of 2.065, and the birefringence is 0.023, with the lower index for a field along c.", "Born charges in e, as means over directions: Ba1 +2.74 (principal values +2.17, +3.02 and +3.02), Ba2 +2.79, Mg +2.75, Ta +6.34, O1 −2.87 (principal values −4.91, −1.88 and −1.82), O2 −2.52 (principal values −3.53, −2.02 and −2.01).", "Static permittivity, with the ions free and the cell held: 28.8 in the plane of a and b and 22.1 along c, with a mean of 26.5. Of the 22.3 that the ions add to the mean, 11.1 comes from the vibration at 218 cm⁻¹ (kinetic energy 76% O and 23% Ta), 3.46 from that at 274 cm⁻¹ (68% O and 21% Ta) and 3.17 from that at 137 cm⁻¹ (62% Ba, 24% Ta and 13% O). The lowest vibration that adds 0.1 or more is at 102 cm⁻¹ (92% Ba), and adds 0.12. The polar vibrations' mean frequency, weighted by what each adds and taken over inverse squares, is 194 cm⁻¹.", "Optical vibrations at Γ, without the longitudinal shift, run from 102 to 821 cm⁻¹, and number 42. The lowest one's kinetic energy is 92% Ba, and the highest one's 99% O. With the field that a long polar wave brings, the highest frequency in any direction is 822 cm⁻¹."]}, "run_times": {"this_calculation": ["Our DFT code, r²SCAN+D3 DFPT Γ-point phonons, permittivity and Born charges with their ground state (15 atoms, 4×4×4 k-mesh, 4×4×4 k-mesh for the field's response in a reduced basis): 6.8 min on 16 vCPUs (Intel Xeon)."]}}